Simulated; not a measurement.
{"formula": "ScPt6Sb", "space_group": "P4/mmm", "property": "optical response and colour of a metal", "method": {"name": "r²SCAN", "program": "dft", "known_error": "In our tests on 21 metals, its reflectance near 633 nm missed the measured one by 4 percentage points in the median, but by 19 to 28 in copper, TiN and AuAl₂, and in an earlier test by 38 in VN."}, "notes": ["The spectrum is that of independent particles, without local fields or spin–orbit coupling. The free electrons' damping isn't calculated, but taken as 0.1 eV. The transitions between bands are smeared by 0.1 eV, and their lifetimes, which would smooth peaks and dips, are left out.", "A reflectance is a flat surface's at normal incidence, and the colour is that of its mirror reflection in daylight. They and ε are means over polarisations. The film is free-standing and has that mean ε, and the sunlight is AM1.5G. The sphere is far smaller than the wavelength, and a value for a range is a mean over photon energy.", "The lowest plasmon is taken as the first energy at which ε₁ rises through zero with an ε₂ under 2, or under 5 if that zero is sharp. The strongest peak of energy loss can lie far higher. Over 8 eV ε₁ often grazes zero, so the plasmon can be many eV wide, and another zero could have counted. Its energy hasn't been tested against measurement."], "values": {"unscreened_plasma_energy_of_free_electrons_eV": 2.58, "least_unscreened_plasma_energy_over_polarisations_eV": 2.47, "polarisation_of_plasmon_and_onset": "none, as they are those of the mean ε", "lowest_plasmon_eV": 12.96, "interband_onset_eV": null, "reflectance_percent": {"450 nm": 59, "550 nm": 57, "633 nm": 56, "650 nm": 55}, "permittivity_at_633_nm": {"ε1": 16, "ε2": 30}, "interband_ε2": {"0.5 eV": 23, "0.75 eV": 32, "1 eV": 34, "1.25 eV": 33, "1.5 eV": 32, "2 eV": 31, "3 eV": 21, "5 eV": 9.0}, "colour_CIELAB": {"L*": 81, "a*": -1, "b*": -2, "C*": 2}, "sunlight_absorbed_by_an_opaque_piece_percent": 43, "daylight_through_a_10_nm_film_percent": 13, "width_of_hyperbolic_range_eV": 0.0, "absorption_of_a_small_sphere_in_water_um2_per_um3": {"400 to 700 nm": 8.9, "700 to 1350 nm": 3.0}, "mean_interband_ε2_from_800_to_2500_nm": 32}, "structure": {"cell": {"a": 3.999, "c": 8.092}, "sites": [["Sc", "1a", 0, 0, 0], ["Pt", "1c", 0.5, 0.5, 0], ["Pt", "1d", 0.5, 0.5, 0.5], ["Pt", "4i", 0, 0.5, 0.2449], ["Sb", "1b", 0, 0, 0.5]], "relaxed_in": "r²SCAN", "starting_structure": "a calculated one from the Alexandria database"}, "ground_state": {"method": "r²SCAN", "program": "dft", "energy_above_hull_meV_per_atom": 60, "magnetic_order": "none"}, "notes_on_the_results": {"notes": ["The free electrons' plasma energy is 2.58 eV (2.6 across c and 2.5 along c). The mean ε₁ first rises through zero at 0.33 eV, but with an ε₂ of 28 that is too damped to count as a plasmon. The lowest zero that is sharp, or has little loss, is the plasmon at 12.96 eV.", "Up to 8 eV, the mean ε₂ of the transitions between bands has local peaks of 33 at 1.1 eV and 35 at 2.4 eV. It is already over 1 at 0.3 eV, the lowest energy that is looked at, so no onset is given. A clear window, in which it stays under 1 just above the plasmon, is looked for only where the plasmon lies under 5 eV.", "The absorption of a small sphere of it in water has no strong, clear peak between 0.5 and 5 eV, but rises to 59 μm² per μm³ by 5 eV. The sphere's plasmon needs ε₁ near −3.5 and a small ε₂.", "From 2.48 eV to 2.57 eV, ε₁ is negative for one polarisation and positive for another. But to count as hyperbolic it has to be larger in size than ε₂ in both, and no such range is 0.05 eV wide. Within that stretch it comes nearest at 2.51 eV, where ε is 2.0 + 32i across c and −2.4 + 34i along c."]}, "run_times": {"this_property": ["r²SCAN single point with independent-particle optics (8 atoms, 486 k-points, 144 bands, k·p interpolation between the k-points): 1.9 min on 4 vCPUs (AMD EPYC)."]}}